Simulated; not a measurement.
{"formula": "HfTe2", "space_group": "P-3m1", "property": "core-level shift in X-ray photoemission", "of": {"line": "Te 3d", "reference": "NiTe₂, in space group 164"}, "method": {"name": "r²SCAN without spin–orbit coupling, with a core electron lifted to the Fermi level on one atom in a supercell of 54 atoms, and the valence electrons relaxed (ΔSCF). Our own script subtracts the reference crystal's result", "program": "VASP 6.6.1", "known_error": "In our tests on 43 lines of metals it missed the measured shifts by 0.3 eV on average, and Pd's and Pt's in intermetallics were about 0.6 too high."}, "notes": ["A positive shift is a higher binding energy than the reference's. The initial-state part is from the level's depth in the ground state, and the screening part is positive where the hole is screened less well than in the reference. Satellites, vibrations and surfaces are left out.", "The level's depth is from the crystal's own cell, and the screening part from two runs of the supercell with the same settings, with the hole and without. There the hole's atom is a species of its own, and the others may have softer PAW files.", "The reference was calculated at its measured structure."], "values": {"binding_energy_from_the_fermi_level_eV": 572.27, "binding_energy_shift_eV": -0.35, "initial_state_part_eV": -1.04, "screening_part_eV": 0.69, "counted_from": "the Fermi level", "reference_counted_from": "the Fermi level"}, "structure": {"cell": {"a": 3.977, "c": 6.758}, "sites": [["Hf", "1a", 0, 0, 0], ["Te", "2d", "1/3", "2/3", 0.2579]], "relaxed_in": "r²SCAN+rVV10", "starting_structure": "a calculated one from the Materials Project"}, "ground_state": {"method": "r²SCAN+rVV10", "program": "our DFT code", "energy_above_hull_meV_per_atom": 0, "magnetic_order": "none"}, "notes_on_the_results": {"notes": ["The remaining notes are on the crystal's structure and ground state.", "Spin–orbit coupling takes the ground state's density of states at the Fermi level from 0.12 to 0.21 per eV per atom."]}, "run_times": {"this_property": ["VASP, r²SCAN ground state with its core levels, 2 runs (3 atoms): 58 s (2,890 k-points) and 87 s (3,757 k-points) on 16 vCPUs (AMD EPYC).", "VASP, r²SCAN ΔSCF core-level binding energy from a ground state and a core-hole run, 2 runs (54 atoms): 10 min (25 k-points) and 11 min (18 k-points) on 16 vCPUs.", "Together these used 6.3 vCPU-hours.", "Its runs, timed or not, include those on its reference."]}}